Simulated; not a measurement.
{"formula": "AgIn4GaSe8", "space_group": "P-42m", "property": "electronic permittivity and Born charges", "method": {"name": "HSE06 perturbation theory, with the ions held, on the structure from r²SCAN+rVV10", "program": "dft", "known_error": "In our tests of HSE06 on 19 crystals without moments, the electronic permittivity was typically 2% from the measured one, and at worst 35% too low."}, "notes": ["The indices and the reflectance, at normal incidence, hold well below the gap and above the vibrations, and the polarisability is by Clausius and Mossotti's relation. A single permittivity is a mean over directions, and the single index and the reflectance follow from the mean electronic permittivity. The principal indices are listed lowest first, and the birefringence is their spread.", "Tensors have x along a and y in the plane of a and b, and a Born tensor is that of the atom at its site's listed position, with a row for each direction of the field. An element's sites are numbered in the structure's order.", "The structure's stability wasn't tested in HSE06.", "The remaining notes are on the crystal's structure and ground state.", "r²SCAN+rVV10 puts Cu's and Ag's filled d levels too high, so such a compound's gap is typically 0.6 to 1.1 eV too narrow, and can close."], "caution": "Some of these results are doubtful; see the notes after them.", "values": {"electronic_permittivity": 6.75, "refractive_index": 2.6, "principal_refractive_indices": [2.589, 2.603, 2.603], "birefringence": 0.013, "reflectance_below_the_gap": 0.197, "electronic_polarisability_Å3_per_formula_unit": 60.8, "electronic_permittivity_tensor": [[6.77, 0, 0], [0, 6.77, 0], [0, 0, 6.7]], "born_charges_e": [{"site": "Ag", "mean": 1.11, "tensor": [[1.02, 0, 0], [0, 1.02, 0], [0, 0, 1.31]]}, {"site": "In", "mean": 2.84, "tensor": [[3.22, -0.38, 0], [0.51, 2.78, 0], [0, 0, 2.52]]}, {"site": "Ga", "mean": 2.55, "tensor": [[2.44, 0, 0], [0, 2.44, 0], [0, 0, 2.76]]}, {"site": "Se1", "mean": -2.04, "tensor": [[-2.03, 0.46, -0.41], [0.46, -2.03, -0.41], [-0.52, -0.52, -2.05]]}, {"site": "Se2", "mean": -1.72, "tensor": [[-1.83, 0.79, 0.24], [0.79, -1.83, 0.24], [0.08, 0.08, -1.48]]}]}, "structure": {"cell": {"a": 5.795, "c": 11.533}, "sites": [["Ag", "1a", 0, 0, 0], ["In", "4m", 0, 0.5, 0.2522], ["Ga", "1b", 0.5, 0.5, 0.5], ["Se", "4n", 0.2401, 0.2401, 0.3986], ["Se", "4n", 0.2731, 0.2731, 0.8795]], "relaxed_in": "r²SCAN+rVV10", "starting_structure": "a calculated one, made by putting other elements into a structure from the Materials Project or the Crystallography Open Database and relaxing it with the learned potential PET-OMat"}, "ground_state": {"method": "r²SCAN+rVV10", "program": "dft", "energy_above_hull_meV_per_atom": 11, "magnetic_order": "none"}, "notes_on_the_results": {"notes": ["Those differ slightly, which adds to the error of any difference between the runs, and can by itself fail a check.", "The field's k-mesh was a little too coarse. So HSE06's response is corrected by two thirds of the change that r²SCAN shows from that mesh to a converged one, since HSE06's electronic permittivity changed by about that share in our tests. Uncorrected, the mean electronic permittivity is 6.58.", "Where the gap without exact exchange is narrow or closed, as it is here, HSE06's electronic permittivity can be far off."]}, "run_times": {"this_property": ["HSE06 single point (14 atoms, 32 k-points): 35 s on 16 vCPUs (AMD EPYC).", "HSE06 DFPT permittivity and Born charges with their ground state (14 atoms, 32 k-points): 25 min on 32 vCPUs (Intel Xeon).", "r²SCAN DFPT permittivity and Born charges with their ground state (14 atoms, 32 k-points): 2.6 min on 16 vCPUs (AMD EPYC).", "r²SCAN DFPT permittivity and Born charges with their ground state (14 atoms, 64 k-points, 216-point k-mesh for the density and further k-points of its own for the field's response): 4.1 min on 4 vCPUs (AMD EPYC 9R45).", "Together these used 15 vCPU-hours."]}}